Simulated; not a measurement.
{"property": "cleavage", "host": "Nb", "host_structure": "bcc", "plane": "(1 0 0)", "series": ["The cleavage of bcc Nb", "The cleavage of bcc crystals on (1 0 0)"], "definition": "The work of separation is the energy to part the crystal at a cut, per unit area, and so is the sum of the two new faces' energies. The rigid one moves the two sides apart with no atom relaxed, and the traction is its slope with the opening. The cut is the one with the lowest relaxed work that was found in the plane's own cell, and the lowest work also counts any wider cell that was searched. Griffith's toughness is the stress intensity at which a sharp mode-I crack on this plane releases the lowest work, by anisotropic elasticity in plane strain. It is given as a range over the directions of the crack's front. It leaves out lattice trapping and plastic flow, so a ductile metal's real toughness is far higher. The z axis is the plane's normal, so a slab's upper face is (1 0 0).", "method": "r²SCAN in VASP 6.6.1 (a patched build), on 10 atoms that are 16.5 Å thick, in a cell of 3.30 × 3.30 Å, with about 12.5 Å of vacuum once they're apart. The learned potential PET-MAD ranked 1 cut of the plane's own cell, and searched the lowest for other forms, in 32 relaxations from shakes and bursts of heat. It searched 2 doubled cells and the 2×2 one likewise, for reconstructions and stepped cuts, in 271 more. r²SCAN then relaxed the starts that are listed, and every value and structure here is DFT's. No atom was added or removed, and a reconstruction of a longer period would be missed. Proposed forms in which a layer peels off, or a whole dense plane of a clean face slides onto other sites, were left out, since in a metastable crystal they begin another phase. The slab's middle, with 2 of its atoms, was held as in the crystal. The rest was relaxed on 121 k-points, and the energy is on 288 k-points, with Methfessel–Paxton smearing of 0.16 eV and, where its faces differ, a dipole correction. A relaxation had that only if the slab has a gap and its two vacuum levels differ by over 1 eV. The closed cell has the same points in the plane, and its cut was opened by lengthening its third vector, with fewer points along that as it opens, which can move the curve's tail by up to 3% of the work. All values are from plane waves to 600 eV and the PAW dataset Nb_sv_GW. Stresses were corrected for the basis's Pulay stress. Moments, parallel on each face, were tried on any d elements among the atoms that lose bonds. A magnetic state is given if it's over 4 meV lower, so where moments are just setting in, a traction can be too high by a few per cent of the peak. PBEsol, RPBE and r²SCAN+rVV10 repeated the key energies, and the traction at r²SCAN's peak, as single points on its structures, strained to their own lattices, but for r²SCAN+rVV10, which is on r²SCAN's. The other functionals had the starting moments of r²SCAN's magnetic states, and tried no others. Bader's charges are from critic2. Neighbours are listed out to 3.49 Å, or to 1.22 times the nearest one's distance if that is more, and gaps are those on the k-mesh. There is no spin–orbit coupling, zero-point motion or temperature.", "known_errors": "The main method missed its check against published measurements, most of them taken from abstracts or at second hand: Griffith's toughness was off by 64% (1.3 MPa√m) at the median of 12 measured planes of metallic crystals, and too low in 9, as plastic flow adds to the real one, and the order was right in 60% of the pairs whose measurements differ by over 30%. The plane of lowest toughness was one that is seen to cleave most readily in 36 of 47 crystals. In a sample of planes, a finer k-mesh or a thicker slab moved the work by under 1%, but by 3% where a face reconstructs deeply. Single points in a second code, our DFT code, on the same structures gave most works within 2%, and all within about 4%. With dispersion a slab still attracts its images: twice the vacuum raised such functionals' works by up to 0.013 J/m², which is 3% of a layered crystal's. A harder search of the wider cells was then added wherever a wider form competes, except in metallic elements, but such a plane may have a still lower one. The traction is that of the cut of the lowest rigid work, and on the learned potential another cut's peak is over 10% lower in 4% of planes.", "rigid_work_of_separation_J_per_m2": {"r2SCAN": 5.36, "PBEsol": 5.66, "RPBE": 4.73, "r2SCAN+rVV10": 5.9}, "relaxed_work_of_separation_J_per_m2": {"r2SCAN": 4.92, "PBEsol": 5.24, "RPBE": 4.33, "r2SCAN+rVV10": 5.45}, "agreement_on_the_lowest_work": "The methods span 1.12 J/m², or 22% of their mean size.", "peak_traction_GPa": {"r2SCAN": 29.4, "PBEsol": 30.3, "RPBE": 26.0, "r2SCAN+rVV10": 30.8}, "agreement_on_the_traction": "The methods span 4.8 GPa, or 16% of their mean size.", "opening_at_the_peak_r2SCAN_ang": 0.8, "Griffith_toughness_r2SCAN_MPa_sqrt_m": [0.64, 0.66], "stiffness_along_the_normal_r2SCAN_GPa": 254, "cut": {"bonds_broken_in_the_cell": "4 Nb–Nb of 2.86 Å, 2 Nb–Nb of 3.30 Å", "outermost_atoms": "1 Nb on both faces", "gap_between_its_atomic_planes_ang": 1.65, "bonds_broken_per_nm2": 55.0, "rigid_work_per_broken_bond_r2SCAN_eV": 0.61}, "perfect_crystal_r2SCAN": {"space_group": "Im-3m (229)", "conventional_cell_to_which_the_indices_refer": {"a_ang": 3.303}, "atoms": [{"element": "Nb", "neighbours_ang": "8 Nb at 2.861, 6 Nb at 3.303", "bader_charge_e": 0.0}]}, "rigid_opening_r2SCAN": {"columns": ["opening_ang", "energy_J_per_m2", "traction_GPa"], "rows": ["0 | 0.0 | -0.12", "0.15 | 0.094 | 12.0", "0.3 | 0.345 | 20.5", "0.45 | 0.697 | 25.6", "0.6 | 1.104 | 28.4", "0.8 | 1.689 | 29.4", "1.05 | 2.403 | 26.9", "1.4 | 3.199 | 18.6", "1.9 | 3.963 | 12.4", "2.6 | 4.637 | 7.1", "3.6 | 5.095 | 2.74", "apart | 5.364 | –"]}, "starts_on_the_coarser_mesh_r2SCAN": [{"start": "the rigid cut", "work_J_per_m2": 4.92, "ended": "as the one given"}, {"start": "a shake of the best", "work_J_per_m2": 4.92}], "relaxed_slab_r2SCAN": {"work_function_eV": 3.49, "outermost_atoms_of_either_face": [{"element": "Nb", "depth_ang": 0.0, "moved_outwards_ang": -0.22, "moved_sideways_ang": 0.0, "neighbours_ang": "4 Nb at 2.737, 1 Nb at 3.075, 4 Nb at 3.303", "bader_charge_e": -0.09}, {"element": "Nb", "depth_ang": 1.43, "moved_outwards_ang": 0.0, "moved_sideways_ang": 0.0, "neighbours_ang": "4 Nb at 2.737, 4 Nb at 2.859, 4 Nb at 3.303, 1 Nb at 3.338", "bader_charge_e": 0.0}], "structure": {"cell_ang": [[3.303, 0.0, 0.0], [0.0, 3.303, 0.0], [0.0, 0.0, 27.4]], "atoms_ang": ["Nb 1.652 -1.652 6.474", "Nb 3.303 -3.303 7.900", "Nb 4.955 -4.955 9.549", "Nb 6.607 -6.607 11.238", "Nb 8.258 -8.258 12.857", "Nb 9.910 -9.910 14.508", "Nb 11.562 -11.562 16.127", "Nb 13.214 -13.214 17.817", "Nb 14.865 -14.865 19.465", "Nb 16.517 -16.517 20.891"]}}, "run_times": ["r²SCAN relaxation of the crystal, in VASP (1 atoms): 208 s on 16 vCPUs (AMD EPYC).", "a search of cuts and their faces on the learned potential PET-MAD (10 atoms): 76 s on 16 vCPUs (AMD EPYC).", "r²SCAN relaxation of a slab, in VASP (10 atoms): 1,290 s on 16 vCPUs (AMD EPYC).", "r²SCAN trial of moments, in VASP (10 atoms): 1,902 s on 16 vCPUs (AMD EPYC).", "r²SCAN relaxation of a slab, from a shake, in VASP (10 atoms): 4,020 s on 16 vCPUs (AMD EPYC).", "r²SCAN single point of the closed cell, in VASP (10 atoms): 306 s on 16 vCPUs (AMD EPYC).", "r²SCAN single point of a slab, in VASP, 2 runs (10 atoms): 796 to 5,525 s each on 16 vCPUs (AMD EPYC).", "r²SCAN single point of a partly opened cut, in VASP, 10 runs (10 atoms): 737 to 1,427 s each on 16 vCPUs (AMD EPYC, Intel Xeon).", "PBEsol relaxation of the crystal, in VASP (1 atoms): 25 s on 16 vCPUs (AMD EPYC).", "PBEsol single point of the closed cell, in VASP (10 atoms): 200 s on 16 vCPUs (AMD EPYC).", "PBEsol single point of a slab, in VASP, 2 runs (10 atoms): 303 to 385 s each on 16 vCPUs (AMD EPYC).", "PBEsol single point of a partly opened cut, in VASP (10 atoms): 230 s on 16 vCPUs (Intel Xeon).", "RPBE relaxation of the crystal, in VASP (1 atoms): 26 s on 16 vCPUs (AMD EPYC).", "RPBE single point of the closed cell, in VASP (10 atoms): 189 s on 16 vCPUs (AMD EPYC).", "RPBE single point of a slab, in VASP, 2 runs (10 atoms): 300 to 442 s each on 16 vCPUs (AMD EPYC, Intel Xeon).", "RPBE single point of a partly opened cut, in VASP (10 atoms): 318 s on 16 vCPUs (AMD EPYC).", "r²SCAN+rVV10 single point of the closed cell, in VASP (10 atoms): 248 s on 16 vCPUs (AMD EPYC).", "r²SCAN+rVV10 single point of a slab, in VASP, 2 runs (10 atoms): 748 to 784 s each on 16 vCPUs (AMD EPYC).", "r²SCAN+rVV10 single point of a partly opened cut, in VASP (10 atoms): 1,056 s on 16 vCPUs (AMD EPYC).", "a search of faces in a wider cell on the learned potential PET-MAD, 3 runs (20 to 40 atoms): 135 to 641 s each on 16 vCPUs (AMD EPYC).", "r²SCAN phonons and stiffness of the unstrained crystal, in VASP (32 atoms): 2,210 s on 32 vCPUs (AMD EPYC)."]}